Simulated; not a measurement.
{"formula": "Y2ScGa6", "space_group": "P6/mmm", "property": "orbital make-up of the electronic states", "method": {"name": "r²SCAN, with Löwdin's projections of the states", "program": "our DFT code", "known_error": "In our tests on 61 crystals, our DFT code and VASP agreed within 0.05 eV on a centre and 1 point on a share nine times in ten, but another choice of orbitals often changes a share by 10 to 60% of itself, and typically moves a centre by 0.1 eV, or by 0.3 for an early metal's d and 0.7 for a metal's p."}, "notes": ["Our DFT code projects the states on free atoms' orbitals, made orthogonal by Löwdin's method, and our own script averages over energy, so counts and shares are approximate.", "A shell's centre is the mean energy of the middle 80% of its filled states, over all its element's atoms, and its marks are the means around their 10% and 90% points. Its count includes its share of the bonds, so a formally empty shell has one too.", "Energies are from the Fermi level, and states are counted down to −17 eV. A shell may have gaps between its marks, so its centre is a mean and needn't be a level. Weight in a distant band can pull a mark far out, and the centre too.", "Densities of states are of both spins, and are converged to about 5%, except beside narrow peaks and in dips. Those at the Fermi level are averaged over about 0.1 eV, so beside a steep edge they take in its tail.", "The rest of the states lies in shells that aren't named, such as most elements' outer s, or in no orbital, as between the atoms. Most metals' empty p shells aren't projected on, so their neighbours' counts and shares take in part of that weight.", "The d shells of Y and Sc are wide enough to take in part of the neighbours' states, so their weight in the filled states and at the Fermi level can be too high."], "structure": {"cell": {"a": 7.192, "c": 4.038}, "sites": [["Y", "2c", "1/3", "2/3", 0], ["Sc", "1a", 0, 0, 0], ["Ga", "6k", 0.3311, 0, 0.5]], "relaxed_in": "r²SCAN", "starting_structure": "a calculated one from the Alexandria database"}, "values": {"filled_shells": {"Y 4d": {"electrons_per_atom": 2.0, "centre_eV": -2.15, "lower_mark_eV": -7.1, "upper_mark_eV": -0.3}, "Sc 3d": {"electrons_per_atom": 1.7, "centre_eV": -1.4, "lower_mark_eV": -5.4, "upper_mark_eV": -0.2}, "Ga 4s": {"electrons_per_atom": 0.9, "centre_eV": -7.36, "lower_mark_eV": -9.7, "upper_mark_eV": -3.5}, "Ga 4p": {"electrons_per_atom": 2.4, "centre_eV": -2.98, "lower_mark_eV": -7.5, "upper_mark_eV": -0.7}}, "states_at_the_fermi_level_per_eV_per_atom": 0.38, "mean_states_per_eV_per_atom_in_ranges_from_the_fermi_level": {"−1.5 to 0 eV": 0.52, "−0.3 to 0 eV": 0.38, "0 to 0.3 eV": 0.38, "0 to 1.5 eV": 0.27}, "shares_at_the_fermi_level_percent": {"Y 4d": 40, "Ga 4p": 29, "Sc 3d": 26, "Ga 4s": 2, "the rest": 3}, "states_at_the_fermi_level_per_eV_per_atom_of_its_element": {"Y 4d": 0.68, "Sc 3d": 0.88, "Ga 4s": 0.013, "Ga 4p": 0.17}}, "ground_state": {"method": "r²SCAN", "program": "our DFT code", "energy_above_hull_meV_per_atom": 28, "magnetic_order": "none"}, "notes_on_the_results": {"notes": ["Within 1.5 eV of the Fermi level the density of states, per eV and atom and averaged over about 0.1 eV, is highest (0.64) at −0.60 eV. Within 1.5 eV of the Fermi level it is lowest (0.11) at +1.15 eV."]}, "run_times": {"this_property": ["Our DFT code, r²SCAN single point with density of states (9 atoms, 324 k-points, 1,936-point k-mesh for the density of states): 13 s on 16 vCPUs (AMD EPYC)."]}}